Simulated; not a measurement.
{"formula": "Ag2In2GeS6", "space_group": "Cc", "property": "Bader charges", "method": {"name": "r²SCAN, with Bader's analysis of the density", "program": "our DFT code", "known_error": "In our tests on over 100 crystals, our DFT code's and VASP's mean charges of an element differed by 0.01 e in the median, and by about 0.3 e at most, in perchlorates, where our DFT code's match a calculation with all the electrons."}, "notes": ["A Bader charge is not an oxidation state: in a salt it's usually smaller, and in an alloy it also counts how the atoms share the space.", "Our own script averages the atoms' charges, and gives any maximum of the density on a bond between two like atoms of a non-metal or metalloid to those atoms.", "The remaining notes are on the crystal's structure and ground state.", "r²SCAN puts Cu's and Ag's filled d levels too high, so such a compound's gap is typically 0.6 to 1.1 eV too narrow, and can close."], "caution": "The crystal's structure or ground state is in some doubt; see the notes after the results.", "values": {"mean_charges_e": {"Ag": 0.47, "In": 1.35, "Ge": 1.45, "S": -0.85}, "mean_basin_volumes_Å3": {"Ag": 21.9, "In": 18.2, "Ge": 12.1, "S": 27.9}}, "structure": {"cell": {"a": 12.338, "b": 7.255, "c": 12.313, "beta": 109.51}, "sites": [["Ag", "4a", 0, 0.0888, 0], ["Ag", "4a", 0.1991, 0.2845, 0.6499], ["In", "4a", 0.0192, 0.4062, 0.3017], ["In", "4a", 0.3398, 0.0652, 0.9984], ["Ge", "4a", 0.2724, 0.235, 0.2431], ["S", "4a", 0.0085, 0.2613, 0.4812], ["S", "4a", 0.1985, 0.0065, 0.8007], ["S", "4a", 0.2005, 0.2579, 0.0542], ["S", "4a", 0.2207, 0.4841, 0.3175], ["S", "4a", 0.3929, 0.2243, 0.6142], ["S", "4a", 0.4608, 0.2405, 0.2961]], "relaxed_in": "r²SCAN", "starting_structure": "a calculated one from the Materials Project"}, "ground_state": {"method": "r²SCAN", "program": "our DFT code", "energy_above_hull_meV_per_atom": 0, "magnetic_order": "none"}, "notes_on_the_results": {"notes": ["The remaining notes are on the crystal's structure and ground state.", "Learned potentials relaxed some other structures of this formula and put them higher, and DFT didn't calculate them, so one may still be lower."]}, "run_times": {"this_property": ["Our DFT code, r²SCAN single point with Bader charges (22 atoms, 75 k-points): 26 s on 16 vCPUs (AMD EPYC)."]}}